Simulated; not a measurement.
{"formula": "Ti2PdIn", "space_group": "P2_1/m", "property": "altermagnetism and spin splitting", "method": {"name": "r²SCAN", "program": "dft", "known_error": "Its classing of a given order agreed with a second analysis for all 137 antiferromagnets in our tests, so it is as sure as the calculated order and structure."}, "notes": ["In the calculated order, spins are parallel out to 4.15 Å, and opposed in all of the Ti2–Ti2 pairs at 4.21 Å and in all of the Ti1–Ti1 pairs at 4.24 Å. An element's sites are numbered as they come in the structure. The real crystal's pattern can be another.", "The remaining notes are on the crystal's structure and ground state.", "r²SCAN can give a metal moments that are too large, or that the real one lacks, and can choose the wrong order."], "caution": "The crystal's structure or ground state is in some doubt; see the notes after the results.", "structure": {"cell": {"a": 5.144, "b": 4.648, "c": 5.798, "beta": 91.16}, "sites": [["Ti", "2e", 0.1552, 0.25, 0.4939], ["Ti", "2e", 0.1585, 0.25, 0.9877], ["Pd", "2e", 0.6636, 0.25, 0.2483], ["In", "2e", 0.6513, 0.25, 0.748]], "relaxed_in": "r²SCAN", "starting_structure": "a calculated one from the Alexandria database"}, "values": {"is_altermagnet": false, "largest_spin_moment_within_a_sphere_μB": 1.03}, "ground_state": {"method": "r²SCAN", "program": "dft", "energy_above_hull_meV_per_atom": 0, "magnetic_order": "antiferromagnetic", "kind_of_order_is_decided_in_this_method": false}, "notes_on_the_results": {"notes": ["It isn't an altermagnet, since a translation takes one spin's atoms to the other's, which makes the two spins' bands the same at every k-point. None of the orders that were searched is one.", "The remaining notes are on the crystal's structure and ground state.", "The magnetic order is undecided, since the lowest states are too close to rank with confidence."]}}